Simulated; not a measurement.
{"series": "Sc on Ga in GaN", "what_changes": "the dopant's concentration, and with it the shape of its ordered array", "about": "These values are gathered from the members' own records, and the series may have further members that aren't given here. A pair of members is compared in the methods that have both. The methods disagree on it if two put it in opposite orders, each by more than any stated margin, and it's otherwise too close to tell if one is within that margin. Signs are counted likewise. A percentage is null where the mean size is within the margin. Agreement between methods doesn't show that they're right.", "quantities": [{"quantity": "free electrons for each dopant, with holes negative", "methods_and_checks": ["Plane-wave PAW calculations in VASP 6.6.1 (our patched build) of ordered supercells with the undoped lattice, on r²SCAN's structures (with rVV10 in a layered host), with no spin–orbit coupling. Our own script unfolds their bands onto the host's."], "members": [{"member": "1.39% of the Ga sites (6.1×10²⁰ cm⁻³)", "r²SCAN": 0.0, "TASK": 0.0, "LAK": 0.0}, {"member": "2.78% of the Ga sites (1.2×10²¹ cm⁻³)", "HSE06": 0.0, "r²SCAN": 0.0, "TASK": 0.0, "LAK": 0.0}, {"member": "6.25% of the Ga sites (2.7×10²¹ cm⁻³)", "HSE06": 0.0, "r²SCAN": 0.0, "TASK": 0.0, "LAK": 0.0}], "agreement": {"margin": 0.15, "all methods": {"on_each_member's_sign": {"agree": 0, "disagree": 0, "too_close_to_tell": 3}, "on_each_pair's_order": {"agree": 0, "disagree": 0, "too_close_to_tell": 3}}, "TASK against r²SCAN": {"on_each_member's_sign": {"agree": 0, "disagree": 0, "too_close_to_tell": 3}, "on_each_pair's_order": {"agree": 0, "disagree": 0, "too_close_to_tell": 3}, "mean_difference": 0.0, "mean_absolute_difference_as_percent_of_the_mean_size": null, "mean_absolute_difference_in_changes_between_members_as_percent_of_their_mean_size": null}, "LAK against r²SCAN": {"on_each_member's_sign": {"agree": 0, "disagree": 0, "too_close_to_tell": 3}, "on_each_pair's_order": {"agree": 0, "disagree": 0, "too_close_to_tell": 3}, "mean_difference": 0.0, "mean_absolute_difference_as_percent_of_the_mean_size": null, "mean_absolute_difference_in_changes_between_members_as_percent_of_their_mean_size": null}, "HSE06 against r²SCAN": {"on_each_member's_sign": {"agree": 0, "disagree": 0, "too_close_to_tell": 2}, "on_each_pair's_order": {"agree": 0, "disagree": 0, "too_close_to_tell": 1}, "mean_difference": 0.0, "mean_absolute_difference_as_percent_of_the_mean_size": null, "mean_absolute_difference_in_changes_between_members_as_percent_of_their_mean_size": null}}}, {"quantity": "the gap between the cell's own filled and empty bands, at the undoped lattice, in eV", "methods_and_checks": ["Plane-wave PAW calculations in VASP 6.6.1 (our patched build) of ordered supercells with the undoped lattice, on r²SCAN's structures (with rVV10 in a layered host), with no spin–orbit coupling. Our own script unfolds their bands onto the host's. It's over the k-points that were run, and counts the dopant's own bands. It's negative where they overlap, and isn't given where the carriers are clearly free or a band is partly filled. "], "members": [{"member": "1.39% of the Ga sites (6.1×10²⁰ cm⁻³)", "r²SCAN": 2.382, "TASK": 3.04, "LAK": 2.753}, {"member": "2.78% of the Ga sites (1.2×10²¹ cm⁻³)", "HSE06": 3.304, "r²SCAN": 2.435, "TASK": 3.101, "LAK": 2.811}, {"member": "6.25% of the Ga sites (2.7×10²¹ cm⁻³)", "HSE06": 3.397, "r²SCAN": 2.532, "TASK": 3.2, "LAK": 2.905}], "agreement": {"margin": 0.01, "all methods": {"on_each_member's_sign": {"agree": 3, "disagree": 0}, "on_each_pair's_order": {"agree": 3, "disagree": 0}}, "TASK against r²SCAN": {"on_each_member's_sign": {"agree": 3, "disagree": 0}, "on_each_pair's_order": {"agree": 3, "disagree": 0}, "mean_difference": 0.664, "mean_absolute_difference_as_percent_of_the_mean_size": 27.1, "mean_absolute_difference_in_changes_between_members_as_percent_of_their_mean_size": 6.7}, "LAK against r²SCAN": {"on_each_member's_sign": {"agree": 3, "disagree": 0}, "on_each_pair's_order": {"agree": 3, "disagree": 0}, "mean_difference": 0.373, "mean_absolute_difference_as_percent_of_the_mean_size": 15.2, "mean_absolute_difference_in_changes_between_members_as_percent_of_their_mean_size": 3.3}, "HSE06 against r²SCAN": {"on_each_member's_sign": {"agree": 2, "disagree": 0}, "on_each_pair's_order": {"agree": 1, "disagree": 0}, "mean_difference": 0.867, "mean_absolute_difference_as_percent_of_the_mean_size": 34.9, "mean_absolute_difference_in_changes_between_members_as_percent_of_their_mean_size": 4.1}}}, {"quantity": "the change in the gap between the host's band edges, at the undoped lattice, in eV", "methods_and_checks": ["Plane-wave PAW calculations in VASP 6.6.1 (our patched build) of ordered supercells with the undoped lattice, on r²SCAN's structures (with rVV10 in a layered host), with no spin–orbit coupling. Our own script unfolds their bands onto the host's. None of these functionals has the carriers' dynamical screening, which narrows a real doped crystal's gap, and only the hybrid has part of their exchange. The gap's narrowing by carriers missed our check: for Si in β-Ga₂O₃ and Zn in GaAs, HSE06 gave only about 12% of that inferred from measurements, and the meta-GGAs about 5%. For 11 isovalent dopants in tetrahedral hosts and In₂O₃, HSE06's change of gap, with the lattice free, always had the measured sign, and a median error of 0.02 eV, or 18% (15 to 34% in the meta-GGAs). It missed our check on the differences between one host's dopants. The array's shape matters. For 147 dopants in two shapes of cell, scaled to one concentration, r²SCAN's change of gap differed by a median of 0.012 eV (28% of it), and for one in ten by over 0.04 eV, or more than its own size. The edges are the host's own, at Γ and at Γ, and each is the mean of any states that the dopant splits, at one k-point of the cell. Its own states, a split-off one or another valley may lie further into the gap."], "members": [{"member": "1.39% of the Ga sites (6.1×10²⁰ cm⁻³)", "r²SCAN": 0.058, "TASK": 0.059, "LAK": 0.057}, {"member": "2.78% of the Ga sites (1.2×10²¹ cm⁻³)", "HSE06": 0.106, "r²SCAN": 0.109, "TASK": 0.115, "LAK": 0.108}, {"member": "6.25% of the Ga sites (2.7×10²¹ cm⁻³)", "HSE06": 0.198, "r²SCAN": 0.205, "TASK": 0.214, "LAK": 0.202}], "agreement": {"margin": 0.01, "all methods": {"on_each_member's_sign": {"agree": 3, "disagree": 0}, "on_each_pair's_order": {"agree": 3, "disagree": 0}}, "TASK against r²SCAN": {"on_each_member's_sign": {"agree": 3, "disagree": 0}, "on_each_pair's_order": {"agree": 3, "disagree": 0}, "mean_difference": 0.00533, "mean_absolute_difference_as_percent_of_the_mean_size": 4.3, "mean_absolute_difference_in_changes_between_members_as_percent_of_their_mean_size": 5.4}, "LAK against r²SCAN": {"on_each_member's_sign": {"agree": 3, "disagree": 0}, "on_each_pair's_order": {"agree": 3, "disagree": 0}, "mean_difference": -0.00167, "mean_absolute_difference_as_percent_of_the_mean_size": 1.3, "mean_absolute_difference_in_changes_between_members_as_percent_of_their_mean_size": 1.4}, "HSE06 against r²SCAN": {"on_each_member's_sign": {"agree": 2, "disagree": 0}, "on_each_pair's_order": {"agree": 1, "disagree": 0}, "mean_difference": -0.005, "mean_absolute_difference_as_percent_of_the_mean_size": 3.2, "mean_absolute_difference_in_changes_between_members_as_percent_of_their_mean_size": 4.2}}}, {"quantity": "the change in the gap once the lattice is free, in eV", "methods_and_checks": ["Plane-wave PAW calculations in VASP 6.6.1 (our patched build) of ordered supercells with the undoped lattice, on r²SCAN's structures (with rVV10 in a layered host), with no spin–orbit coupling. Our own script unfolds their bands onto the host's. None of these functionals has the carriers' dynamical screening, which narrows a real doped crystal's gap, and only the hybrid has part of their exchange. The gap's narrowing by carriers missed our check: for Si in β-Ga₂O₃ and Zn in GaAs, HSE06 gave only about 12% of that inferred from measurements, and the meta-GGAs about 5%. For 11 isovalent dopants in tetrahedral hosts and In₂O₃, HSE06's change of gap, with the lattice free, always had the measured sign, and a median error of 0.02 eV, or 18% (15 to 34% in the meta-GGAs). It missed our check on the differences between one host's dopants. The array's shape matters. For 147 dopants in two shapes of cell, scaled to one concentration, r²SCAN's change of gap differed by a median of 0.012 eV (28% of it), and for one in ten by over 0.04 eV, or more than its own size. The edges are the host's own, at Γ and at Γ, and each is the mean of any states that the dopant splits, at one k-point of the cell. Its own states, a split-off one or another valley may lie further into the gap. To that is added the undoped host's change of gap, in r²SCAN, under the strain that would free the doped cell."], "members": [{"member": "1.39% of the Ga sites (6.1×10²⁰ cm⁻³)", "r²SCAN": 0.037, "TASK": 0.038, "LAK": 0.036}, {"member": "2.78% of the Ga sites (1.2×10²¹ cm⁻³)", "HSE06": 0.064, "r²SCAN": 0.067, "TASK": 0.073, "LAK": 0.065}, {"member": "6.25% of the Ga sites (2.7×10²¹ cm⁻³)", "HSE06": 0.095, "r²SCAN": 0.103, "TASK": 0.111, "LAK": 0.1}], "agreement": {"margin": 0.01, "all methods": {"on_each_member's_sign": {"agree": 3, "disagree": 0}, "on_each_pair's_order": {"agree": 3, "disagree": 0}}, "TASK against r²SCAN": {"on_each_member's_sign": {"agree": 3, "disagree": 0}, "on_each_pair's_order": {"agree": 3, "disagree": 0}, "mean_difference": 0.005, "mean_absolute_difference_as_percent_of_the_mean_size": 7.2, "mean_absolute_difference_in_changes_between_members_as_percent_of_their_mean_size": 10.6}, "LAK against r²SCAN": {"on_each_member's_sign": {"agree": 3, "disagree": 0}, "on_each_pair's_order": {"agree": 3, "disagree": 0}, "mean_difference": -0.002, "mean_absolute_difference_as_percent_of_the_mean_size": 2.9, "mean_absolute_difference_in_changes_between_members_as_percent_of_their_mean_size": 3.0}, "HSE06 against r²SCAN": {"on_each_member's_sign": {"agree": 2, "disagree": 0}, "on_each_pair's_order": {"agree": 1, "disagree": 0}, "mean_difference": -0.0055, "mean_absolute_difference_as_percent_of_the_mean_size": 6.5, "mean_absolute_difference_in_changes_between_members_as_percent_of_their_mean_size": 13.9}}}, {"quantity": "the lattice's mean linear strain over the dopants' density, in Å³", "methods_and_checks": ["r²SCAN in VASP 6.6.1 (our patched build): the stress of an ordered supercell, relaxed at the undoped lattice, over the host's stiffness. Against measured lattices, for 17 dopants in Si, Ge, diamond, GaAs, GaSb and two oxides, the median error in the strain over the dopants' density was 0.25 Å³, or 9%, with every sign right, which passed our check. In those oxides, Nb's in SrTiO₃ was 1% too large, and Sn's in In₂O₃ 37% too small. It has no layered host."], "members": [{"member": "1.39% of the Ga sites (6.1×10²⁰ cm⁻³)", "r²SCAN": 1.9}, {"member": "2.78% of the Ga sites (1.2×10²¹ cm⁻³)", "r²SCAN": 1.9}, {"member": "6.25% of the Ga sites (2.7×10²¹ cm⁻³)", "r²SCAN": 1.94}]}]}